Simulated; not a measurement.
{"material": "Mo2B", "space_group": "I4/mcm (140)", "method": "Plane-wave PAW DFT in our DFT code, on a perfect, fully ordered crystal, which may really be disordered, or stable only at another pressure or temperature. The main method, r²SCAN, relaxed it at 0 K within its space group, and searched its primitive cell for a lower electronic or magnetic state. Its Fermi surface is in r²SCAN, PBEsol, LAK (the meta-GGA of Lebeda, Aschebrock and Kümmel), HSE06 and r²SCAN with spin–orbit coupling, all from that structure and any moments, with no further search. Spin–orbit coupling is left out unless it's named. The interpolated bands were cut into sheets at a row of energies, for a thermal mean at 295 K, and Chambers's formula was summed over the electrons' semiclassical orbits on them, without magnetic breakdown. Except in any section on phonons, the scattering isn't calculated. Every state is assumed to have either the same mean free path λ or the same relaxation time, whose size then cancels from the weak-field Hall coefficient. In r²SCAN, PBEsol, LAK, HSE06 and r²SCAN with spin–orbit coupling the sheets are the program's coarser ones, since the run with the usual ones failed. The Hall tensors for assumed scattering in r²SCAN, PBEsol, LAK, HSE06 and r²SCAN with spin–orbit coupling, at 295 K, and any bands' parts of them, come instead from further runs, in which our own code summed the weak-field limit of Chambers's formula over the sheets' triangles, with no orbits. Those sheets were cut at the usual accuracy, though in PBEsol, LAK, HSE06 and r²SCAN with spin–orbit coupling without the program's optional refinement.", "definitions": "The Hall tensor R is that of E = (R B) × J, and is negative for electrons. Its mean is a third of its trace. The Hall density is 1/|eR|, from that mean, and counts the carriers only for a single round pocket. ρλ is the resistivity times an equal path, and its mean is that of the mean conductivity. The Hall mobility is the size of the mean R over the mean resistivity, so in an anisotropic metal it mixes directions. It's left out where the anisotropy is extreme, or puts it above the mobility for every choice of axes. The ballistic conductance is per area of the named plane. x lies along a, y in the plane of a and b, and z at right angles to both.", "tests": "Our tests, as shares of a Hall tensor's largest component (or of 0.5e-10 m³/C, if that is more), for assumed scattering: in the main method, finer meshes and sheets moved about 4,000 metals' tensors at 0 K by a median 0.3%, about one in 100 by over 10%, and the worst by 56%. Our own sum over the triangles stands in for the orbits where the usual sheets failed, where ρλ differs over tenfold between directions, or where the tensors at 0 and 295 K lie very far apart. In PBEsol, VASP with BoltzTraP2 repeated 131 cells of up to 8 atoms within a median 2.5% for equal paths and 5% for equal times, though a tenth were over about 20% off, and the worst 73%. The finer settings moved the mean transverse magnetoresistance at 100 T nm by a median 0.3% of itself and up to 20%, where it's over 0.001%. HSE06's k-mesh is twice as coarse as the others', and neither it nor the phonons' meshes were tested.", "lab_check": "Our Hall coefficients missed their lab check, which was fixed beforehand for equal paths. In 15 nonmagnetic compounds at room temperature, two of them silicides and none an aluminide, the main method's differed from the measured ones by a median 59%, with one sign wrong, and 5 of 14 elements' signs were wrong too. For equal times the compounds' differed by 57%, with no sign wrong. With the phonons' own scattering they differed by 39%, with no sign wrong, in the 14 that gave a value. Most of the measurements are of films or were read off figures, and three doubtful ones were left out. Other studies of three of our worst misses, which we looked for only afterwards, differ from those used by up to tenfold and lie nearer to ours, so these figures may overstate our errors up to twofold.", "series": ["The B–Mo system: Hall coefficients", "Crystals in I4/mcm with 2 B and 4 X in the primitive cell: Hall coefficients"], "doubts": ["Some of these results are doubtful; see the notes after them."], "with_the_phonons'_scattering": {"method": "The linearised Boltzmann equation was solved at 295 K, at each functional's own 0 K lattice and without spin–orbit coupling, with harmonic phonons and their couplings from density-functional perturbation theory. It leaves out thermal expansion, anharmonicity, defects and all other scattering. The mean free path is ρλ over the resistivity, averaged over three axes.", "no_result": {"r²SCAN": "Its harmonic phonons have imaginary modes, of up to 19i meV, beside which the scattering has no converged value."}}, "Hall_coefficient_at_295_K_for_assumed_scattering_1e-10_m3_C": {"r²SCAN": {"equal_mean_free_paths": {"field along a": -1.6, "field along c": -0.278, "mean": -1.16}, "equal_relaxation_times": {"field along a": -2.03, "field along c": -1.44, "mean": -1.83}}, "PBEsol": {"equal_mean_free_paths": {"field along a": -1.3, "field along c": -0.077, "mean": -0.895}, "equal_relaxation_times": {"field along a": -1.69, "field along c": -1.21, "mean": -1.53}}, "LAK": {"equal_mean_free_paths": {"field along a": -2.24, "field along c": -0.797, "mean": -1.76}, "equal_relaxation_times": {"field along a": -2.73, "field along c": -1.89, "mean": -2.45}}, "HSE06": {"equal_mean_free_paths": {"field along a": -2.62, "field along c": -0.786, "mean": -2.01}, "equal_relaxation_times": {"field along a": -3.13, "field along c": -1.72, "mean": -2.66}}, "r²SCAN with spin–orbit coupling": {"equal_mean_free_paths": {"field along a": -1.49, "field along c": -0.533, "mean": -1.17}, "equal_relaxation_times": {"field along a": -2.12, "field along c": -1.66, "mean": -1.96}}}, "its_mean_for_equal_paths": {"sign": "All 5 methods with a value have it negative, though they share that assumption.", "range_across_methods_1e-10_m3_C": 1.11, "as_percent_of_their_mean_size": 80.0}, "from_that_mean": {"r²SCAN": {"sign": "as of electrons", "Hall_density_1e22_per_cm3": 5.37, "Hall_density_per_atom": 0.652, "Hall_mobility_for_each_nm_of_path_cm2_V_s": 1.51}, "PBEsol": {"sign": "as of electrons", "Hall_density_1e22_per_cm3": 6.97, "Hall_density_per_atom": 0.847, "Hall_mobility_for_each_nm_of_path_cm2_V_s": 1.21}, "LAK": {"sign": "as of electrons", "Hall_density_1e22_per_cm3": 3.55, "Hall_density_per_atom": 0.431, "Hall_mobility_for_each_nm_of_path_cm2_V_s": 2.16}, "HSE06": {"sign": "as of electrons", "Hall_density_1e22_per_cm3": 3.11, "Hall_density_per_atom": 0.377, "Hall_mobility_for_each_nm_of_path_cm2_V_s": 2.3}, "r²SCAN with spin–orbit coupling": {"sign": "as of electrons", "Hall_density_1e22_per_cm3": 5.33, "Hall_density_per_atom": 0.647, "Hall_mobility_for_each_nm_of_path_cm2_V_s": 1.45}}, "by_band_in_r²SCAN_for_equal_paths": {"about": "The bands near the Fermi level, upwards in energy, but for those with next to no part. Two that a screw axis sticks together on a face of the zone count as one.", "bands": [{"percent_of_the_conductivity": 50.9, "part_of_the_mean_Hall_coefficient_1e-10_m3_C": 1.13}, {"percent_of_the_conductivity": 38.5, "part_of_the_mean_Hall_coefficient_1e-10_m3_C": -1.29}, {"percent_of_the_conductivity": 10.6, "part_of_the_mean_Hall_coefficient_1e-10_m3_C": -1.0}]}, "magnetoresistance": {"about": "The rise of the resistivity in a field, in % and to no finer than 0.001, for equal paths. It depends only on the field times the path. A mean is over fields and currents along x, y and z. These values have no lab check.", "transverse_mean": {"r²SCAN": {"100 T nm": 2.0, "1000 T nm": 45.0}, "PBEsol": {"100 T nm": 1.9, "1000 T nm": 44.0}, "LAK": {"100 T nm": 2.2, "1000 T nm": 48.0}, "HSE06": {"100 T nm": 2.0, "1000 T nm": 48.0}, "r²SCAN with spin–orbit coupling": {"100 T nm": 1.6, "1000 T nm": 43.0}}, "longitudinal_mean": {"r²SCAN": {"100 T nm": 0.93, "1000 T nm": 16.0}, "PBEsol": {"100 T nm": 0.84, "1000 T nm": 17.0}, "LAK": {"100 T nm": 1.0, "1000 T nm": 16.0}, "HSE06": {"100 T nm": 0.91, "1000 T nm": 16.0}, "r²SCAN with spin–orbit coupling": {"100 T nm": 0.67, "1000 T nm": 14.0}}, "in_r²SCAN_at_100_T_nm": {"field along x": {"current along x": 1.1, "current along y": 2.5, "current along z": 1.8}, "field along y": {"current along x": 2.5, "current along y": 1.1, "current along z": 1.8}, "field along z": {"current along x": 1.9, "current along y": 1.9, "current along z": 0.6}}}, "Fermi_surface": {"r²SCAN": {"rho_lambda_1e-16_ohm_m2": {"along a": 8.41, "along c": 6.58, "mean": 7.7}, "mean_speed_1e5_m_s": 5.3, "ballistic_conductance_1e15_S_m2": {"(001)": 1.06, "(100)": 0.881, "(110)": 0.931, "(101)": 1.01, "(111)": 1.0}}, "PBEsol": {"rho_lambda_1e-16_ohm_m2": {"along a": 8.08, "along c": 6.28, "mean": 7.37}, "mean_speed_1e5_m_s": 5.07, "ballistic_conductance_1e15_S_m2": {"(001)": 1.1, "(100)": 0.914, "(110)": 0.969, "(101)": 1.05, "(111)": 1.05}}, "LAK": {"rho_lambda_1e-16_ohm_m2": {"along a": 8.77, "along c": 7.1, "mean": 8.13}, "mean_speed_1e5_m_s": 5.39, "ballistic_conductance_1e15_S_m2": {"(001)": 0.994, "(100)": 0.847, "(110)": 0.892, "(101)": 0.948, "(111)": 0.945}}, "HSE06": {"rho_lambda_1e-16_ohm_m2": {"along a": 9.66, "along c": 7.33, "mean": 8.74}, "mean_speed_1e5_m_s": 6.13, "ballistic_conductance_1e15_S_m2": {"(001)": 0.958, "(100)": 0.781, "(110)": 0.816, "(101)": 0.892, "(111)": 0.879}}, "r²SCAN with spin–orbit coupling": {"rho_lambda_1e-16_ohm_m2": {"along a": 8.93, "along c": 6.76, "mean": 8.06}, "mean_speed_1e5_m_s": 5.18, "ballistic_conductance_1e15_S_m2": {"(001)": 1.02, "(100)": 0.835, "(110)": 0.88, "(101)": 0.966, "(111)": 0.96}}}, "at_0_K": {"Hall_coefficient_1e-10_m3_C": {"r²SCAN": {"equal_mean_free_paths": {"field along a": -1.57, "field along c": -0.505, "mean": -1.22}, "equal_relaxation_times": {"field along a": -2.0, "field along c": -1.45, "mean": -1.82}}}, "largest_change_of_a_component_with_finer_meshes_and_sheets_in_r²SCAN": {"equal_mean_free_paths": {"1e-10_m3_C": 0.001, "percent_of_the_largest_component": 0.1}, "equal_relaxation_times": {"1e-10_m3_C": 0.005, "percent_of_the_largest_component": 0.3}}}, "copper_calculated_likewise": {"Hall_coefficient_at_295_K_1e-10_m3_C": {"with_the_phonons'_scattering": {"r²SCAN": -0.399, "PBEsol": -0.389, "RPBE": -0.477}, "equal_mean_free_paths": {"r²SCAN": -0.357, "PBEsol": -0.358, "LAK": -0.35, "HSE06": -0.375}, "equal_relaxation_times": {"r²SCAN": -0.452, "PBEsol": -0.453, "LAK": -0.444, "HSE06": -0.472}}, "transverse_magnetoresistance_at_100_T_nm_percent": {"r²SCAN": 0.027, "PBEsol": 0.027, "LAK": 0.027, "HSE06": 0.028}}, "structure_in_r²SCAN": {"conventional_cell": {"lengths_A": [5.5384, 5.5384, 4.7497], "angles_deg": [90.0, 90.0, 90.0]}, "primitive_vectors_A": [[-2.7692, 2.7692, 2.3749], [2.7692, -2.7692, 2.3749], [2.7692, 2.7692, -2.3749]], "fractional_sites": [["Mo", 0.6696, 0.1696, 0.8393], ["Mo", 0.3304, 0.8304, 0.1607], ["Mo", 0.1696, 0.3304, 0.5], ["Mo", 0.8304, 0.6696, 0.5], ["B", 0.25, 0.25, 0.0], ["B", 0.75, 0.75, 0.0]]}, "notes_on_the_results": {"doubts": ["In HSE06 the program warned of a possible lower state, with a gap or unpaired spins, though true metals can get that warning too. None was searched for.", "Its lattice has imaginary harmonic phonons at 295 K in r²SCAN, of up to 19i meV. Whether the real crystal keeps this structure wasn't calculated. In r²SCAN the program warned that its phonons hadn't converged with their meshes."]}, "run_times": ["r²SCAN relaxation of the crystal, with a search for lower electronic states, in our DFT code (6 atoms): 253 s on 32 vCPUs (Intel Xeon).", "r²SCAN Fermi sheets at 295 K, with their orbits in a magnetic field, in our DFT code, in which at least one calculation stopped for want of memory: 33 s on 16 vCPUs (AMD EPYC).", "r²SCAN Fermi sheets at 295 K, with their orbits in a magnetic field, in our DFT code (6 atoms): 68 s on 16 vCPUs (AMD EPYC).", "r²SCAN Fermi sheets at 0 K, with their orbits in a magnetic field, in our DFT code, 2 runs (6 atoms): 24 to 88 s each on 16 vCPUs (AMD EPYC 9R45, Intel Xeon).", "PBEsol Fermi sheets at 295 K, with their orbits in a magnetic field, in our DFT code, in which at least one calculation stopped for want of memory: 62 s on 16 vCPUs (AMD EPYC).", "PBEsol Fermi sheets at 295 K, with their orbits in a magnetic field, in our DFT code (6 atoms): 91 s on 16 vCPUs (Intel Xeon).", "LAK Fermi sheets at 295 K, with their orbits in a magnetic field, in our DFT code, in which at least one calculation stopped for want of memory: 31 s on 16 vCPUs (AMD EPYC).", "LAK Fermi sheets at 295 K, with their orbits in a magnetic field, in our DFT code (6 atoms): 32 s on 16 vCPUs (AMD EPYC).", "HSE06 Fermi sheets at 295 K, with their orbits in a magnetic field, in our DFT code, in which at least one calculation stopped for want of memory: 125 s on 16 vCPUs (Intel Xeon).", "HSE06 Fermi sheets at 295 K, with their orbits in a magnetic field, in our DFT code (6 atoms): 33 s on 16 vCPUs (AMD EPYC 9R45).", "r²SCAN with spin–orbit coupling Fermi sheets at 295 K, with their orbits in a magnetic field, in our DFT code, in which at least one calculation stopped for want of memory: 281 s on 16 vCPUs (Intel Xeon).", "r²SCAN with spin–orbit coupling Fermi sheets at 295 K, with their orbits in a magnetic field, in our DFT code (6 atoms): 119 s on 16 vCPUs (Intel Xeon).", "r²SCAN phonons and their Hall coefficient, in our DFT code (6 atoms): 6,211 s on 32 vCPUs (Intel Xeon).", "r²SCAN Fermi sheets at 295 K, for the sum over their triangles, in our DFT code (6 atoms): 237 s on 16 vCPUs (Intel Xeon).", "PBEsol Fermi sheets at 295 K, for the sum over their triangles, in our DFT code (6 atoms): 96 s on 16 vCPUs (Intel Xeon).", "LAK Fermi sheets at 295 K, for the sum over their triangles, in our DFT code (6 atoms): 146 s on 16 vCPUs (Intel Xeon).", "HSE06 Fermi sheets at 295 K, for the sum over their triangles, in our DFT code (6 atoms): 61 s on 16 vCPUs (Intel Xeon).", "r²SCAN with spin–orbit coupling Fermi sheets at 295 K, for the sum over their triangles, in our DFT code (6 atoms): 63 s on 16 vCPUs (AMD EPYC)."]}